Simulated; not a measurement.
{"formula": "MgMnO2", "space_group": "R-3m", "property": "quasiparticle band gap", "method": {"name": "G₀W₀ from r²SCAN, without phonons or spin–orbit coupling, but for the values that name the coupling", "program": "VASP 6.6.1", "known_error": "In our tests on 16 magnetic insulators of 3d metals, G₀W₀ from r²SCAN missed the measured gap, mostly an optical one, by 0.35 eV on average and by 1.1 at worst, and was usually too narrow."}, "notes": ["The d orbitals of Mn are filled as in the ground state, but neither r²SCAN nor G₀W₀ has a U.", "Whether the gap is direct is judged in the zone of the magnetic cell, which is 4 times as large as the crystal's primitive cell and folds its bands.", "Excitations within a partly filled d shell can absorb light far below this gap.", "VASP gives the quasiparticle levels, in the ground state's magnetic order, and our own scripts extrapolate them in k-points and basis and interpolate them between k-points.", "The remaining notes are on the crystal's structure and ground state.", "r²SCAN+U can choose the wrong magnetic order, or give one to a crystal that really has none."], "caution": "Some of these results are doubtful; see the notes after them.", "structure": {"cell": {"a": 3.049, "c": 15.12}, "sites": [["Mg", "3a", 0, 0, 0], ["Mn", "3b", 0, 0, 0.5], ["O", "6c", 0, 0, 0.2553]], "relaxed_in": "r²SCAN+U (U = 1.7 eV on Mn)", "starting_structure": "a calculated one from the Alexandria database"}, "values": {"band_gap_eV": 3.9, "gap_type": "direct, or nearly so", "least_direct_gap_eV": 3.9, "numerical_error_eV": 0.09, "band_gap_with_spin_orbit_eV": 3.9, "band_gap_in_r²SCAN_eV": 2.24, "quasiparticle_weight_at_valence_top": 0.75, "quasiparticle_weight_at_conduction_bottom": 0.82}, "ground_state": {"method": "r²SCAN+U", "program": "our DFT code", "energy_above_hull_meV_per_atom": 18, "band_gap_eV": 2.75, "magnetic_order": "antiferromagnetic"}, "notes_on_the_results": {"notes": ["Other k-points, in another valley or along a flat band, lie so near an edge in energy that whether the gap is direct is too close to tell.", "By their charge within the atoms' spheres, the states at the top are 61% Mn d and 31% O p, and those at the bottom 22% O s and 10% Mn s. At the bottom, most of the charge lies between the spheres. At the k-points that were calculated, the lowest empty level with 35% or more of its charge in d orbitals lies 1.58 eV above the bottom. It has 74% in them, with most on Mn. In r²SCAN that margin is 0.59 eV. In these runs r²SCAN's own gap is 2.24 eV. The electrons' permittivity ε∞, in the RPA on r²SCAN's orbitals, is 3.9 on the finest mesh. The quasiparticles' weights Z are 0.75 at the top and 0.82 at the bottom.", "Convergence: meshes of 4 and 8 k-points, with the screening and the empty bands cut off at 100 eV, put the two edge states 3.66 eV apart. Extrapolating the mesh changes that by +0.02 eV, and extrapolating the basis by +0.22 eV. These steps are numerical, and only their sum is G₀W₀'s gap. The basis's effect was found on a coarse mesh, with cutoffs of up to 350 eV, and carried to these states by a fit on their orbitals. The gap's numerical error is about ±0.09 eV, mostly from the basis.", "With spin–orbit coupling and the spins along c, the gap is 3.90 eV and the lowest empty d level lies 1.58 eV above the bottom. The shifts are those of like states in self-consistent r²SCAN+U, at the edges' k-points and others near them in energy. That run has a U of 4 eV, starts from the collinear filling of the d orbitals, and tries no other.", "The remaining notes are on the crystal's structure and ground state.", "A non-collinear magnetic order, of which none was calculated, is likely to be lower.", "In its magnetic order, a distortion shifts atoms by up to 0.03 Å, which is averaged out in the structure that is given."]}, "run_times": {"this_property": ["Our DFT code, r²SCAN+U single point with band energies (16 atoms, 216 k-points, bands at 1 k-point, spin-polarised): 16 s on 16 vCPUs (Intel Xeon)."]}}